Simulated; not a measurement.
{"formula": "LiSrLaS3", "space_group": "Pnma", "property": "electric field gradients and quadrupole couplings", "method": {"name": "r²SCAN", "program": "dft", "known_error": "In our tests on 74 crystals, 83 quadrupole couplings of various elements lay typically 10% from the measured ones, and within 25% four times in five, though small ones can be far off."}, "notes": ["The gradients are for atoms at rest. Vzz is the tensor's principal value of largest size. A coupling is the size of eQVzz/h, for the isotope's tabulated quadrupole moment Q (Stone, IAEA, INDC(NDS)-0833, 2021). A site's number counts its element's sites in the structure's order.", "The remaining notes are on the crystal's structure and ground state.", "The gap in r²SCAN is typically 20 to 30% too narrow, by our tests."], "caution": "Some of these results are doubtful; see the notes after them.", "structure": {"cell": {"a": 11.302, "b": 4.205, "c": 11.574}, "sites": [["Li", "4c", 0.249, 0.25, 0.2106], ["Sr", "4c", 0.3226, 0.25, 0.4927], ["La", "4c", 0.4908, 0.25, 0.8199], ["S", "4c", 0.0508, 0.25, 0.1432], ["S", "4c", 0.2262, 0.25, 0.8029], ["S", "4c", 0.384, 0.25, 0.0564]], "relaxed_in": "r²SCAN", "starting_structure": "a calculated one from the Open Quantum Materials Database"}, "values": {"sites": {"Li": {"Vzz_1e21_V_per_m2": 0.071, "asymmetry": 0.51, "isotope": "7Li", "quadrupole_coupling_size_MHz": 0.068, "highest_NQR_line_MHz": 0.036}, "Sr": {"Vzz_1e21_V_per_m2": -1.48, "asymmetry": 0.24, "isotope": "87Sr", "quadrupole_coupling_size_MHz": 10.9, "highest_NQR_line_MHz": 1.81}, "La": {"Vzz_1e21_V_per_m2": -4.11, "asymmetry": 0.5, "Vzz_axis": "at 47° to its shortest bond (to S)", "isotope": "139La", "quadrupole_coupling_size_MHz": 20.5, "highest_NQR_line_MHz": 4.27}, "S1": {"Vzz_1e21_V_per_m2": -1.44, "asymmetry": 0.65, "isotope": "33S", "quadrupole_coupling_size_MHz": 2.42, "highest_NQR_line_MHz": 1.3}, "S2": {"Vzz_1e21_V_per_m2": 1.01, "asymmetry": 0.93, "isotope": "33S", "quadrupole_coupling_size_MHz": 1.7, "highest_NQR_line_MHz": 0.964}, "S3": {"Vzz_1e21_V_per_m2": -0.98, "asymmetry": 0.58, "isotope": "33S", "quadrupole_coupling_size_MHz": 1.65, "highest_NQR_line_MHz": 0.871}}}, "ground_state": {"method": "r²SCAN", "program": "dft", "energy_above_hull_meV_per_atom": 0, "magnetic_order": "none"}, "notes_on_the_results": {"notes": ["Where the asymmetry is near 1, Vzz's sign and axis say little."]}, "run_times": {"this_property": ["r²SCAN single point with electric field gradients (24 atoms, 84 k-points): 12 s on 16 vCPUs (Intel Xeon)."]}}